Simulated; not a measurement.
{"material": "amorphous Si₀.₇In₀.₃O₁.₈₅ on monolayer MoS₂", "family": "amorphous insulators on monolayer channels", "design": {"channel": "MoS2", "host": "Si", "guest": "In", "share": 0.3, "nitrogen": 0}, "what": "one periodic stack of amorphous Si₀.₇In₀.₃O₁.₈₅ and monolayer MoS₂, with two interfaces", "formula": "In14Mo12H8O89S24Si32", "method": "A stack is periodic, with one perfect trigonal prismatic sheet of 12 formula units between the two faces of a film of the insulator. The film was melted and quenched alone by the learned potential PET-MAD, with every mass set to 25 u, and four hydrogens on each face, which extra anions balance (two H₂O in an oxide). Restraints kept it within 21 Å, the anions apart, and each hydrogen on an anion near its face. That potential, with D3's dispersion, laid the sheet on the film and set the stack's height. Then r²SCAN+rVV10 relaxed its atoms for up to about eight steps at Γ, and r²SCAN at one other k-point lined up the sheet and the film's middle by the potentials at their atoms. The insulator's edges are medians over 6 cells of the glass alone, which PET-MAD quenched and r²SCAN relaxed. They are from PBE0 with 1/ε∞ of exact exchange, in one snapshot of PET-MAD's zero-point and 300 K vibrations. The sheet is cut from the 2H crystal, as r²SCAN+rVV10 relaxes that. Its edges are the free sheet's in HSE06, each moved as spin–orbit coupling moves r²SCAN's. The code is our DFT code, but for the crystal, the spin–orbit shifts and the glass's ε∞, which are VASP's.", "check_against_measurements": {"summary": "This method failed its check, against 20 barriers for holes by photoemission on MoS₂ and WS₂ of one or more layers. A change of insulator was 1.31 eV off (root mean square), where 0.5 was allowed and predicting no change gives 1.28. The values were 1.0 eV off, and the worst, one each of TiO₂ and ZnO, 2.5 eV. Three changes of channel on silica were 0.95 eV off, against 0.57. Six conduction edges by internal photoemission were from 0.4 eV too low to 1.4 eV too high. These figures are from before hydrogen was tethered to the anions in the melt. The channel's gap, which the barrier for electrons subtracts, is unchecked, as are the density, the permittivity and the bonds.", "properties": {}}, "caveats": ["The barriers rest on the dipoles of the film's faces, which the potential and the assumed amount of hydrogen set, and the standard errors leave that out. The potential feels no long-range field, and nothing keeps a film unpolarised. So a stack's barriers are for the film's middle, between faces whose own can differ by 2 eV. An insulator that is grown on a sheet may meet it quite differently, and its screening of the sheet's gap isn't included.", "A stack has a gap if r²SCAN gives it over 0.3 eV at its one k-point. The others are averaged in, and the mean is unsound if they are the majority.", "By our own rule, a cell is partly crystallised if its cations' strongest Bragg peak is over half a perfect crystal's. Glassy ones have 0.15 to 0.4 of it, and some lie between.", "The hybrid's gaps of these glasses can miss those of real films by about 2 eV either way. Silica's is 9.9 eV against a measured 8.9 (Afanas'ev and Stesmans, 2000).", "The quick quench leaves defects in some films, such as molecules of water, or silicon with under four anions."], "against_photoemission": "This very pair wasn't compared. In the check's SiO₂ on monolayer MoS₂, the insulator's conduction edge over the channel's valence edge is 1.41 eV above one group's measured value. In the check's SiO₂ on multilayer MoS₂, the insulator's conduction edge over the channel's valence edge is 0.97 eV above one group's measured value. This design may miss by another amount.", "this_stack": {"electron_barrier_ev": 1.527, "hole_barrier_ev": 2.763, "r2scan_gap_at_one_k_point_ev": 1.937}, "mean_of_all_stacks": {"electron_barrier_ev": 0.932, "hole_barrier_ev": 3.357, "percent_with_a_gap": 100.0}, "partly_crystallised": false, "strongest_bragg_peak_of_the_cations": 0.169, "closest_pair_across_without_hydrogen": {"atoms": "S–O", "angstrom": 1.52}, "hydrogens_on_no_anion": 0, "oxygens_with_two_or_more_hydrogens": 1, "silicons_with_under_four_anions": 0, "quench_ps": 15.0, "structure_from_learned_potential": {"lattice_angstrom": [[11.0, 0.0, 0.0], [-5.5, 9.526, 0.0], [0.0, 0.0, 27.105]], "sites_fractional": [["Mo", 0.1431, 0.6523, 0.0698], ["S", 0.8102, 0.3198, 0.0126], ["S", 0.8111, 0.3208, 0.1273], ["Mo", 0.3101, 0.9864, 0.0702], ["S", 0.9775, 0.6527, 0.012], ["S", 0.9775, 0.6536, 0.1267], ["Mo", 0.1443, 0.1537, 0.0699], ["S", 0.8092, 0.8192, 0.0119], ["S", 0.8101, 0.8202, 0.1263], ["Mo", 0.3099, 0.4863, 0.0703], ["S", 0.9775, 0.1535, 0.0124], ["S", 0.9766, 0.1538, 0.1266], ["Mo", 0.4737, 0.8165, 0.0704], ["S", 0.1449, 0.4872, 0.0124], ["S", 0.1432, 0.4867, 0.1275], ["Mo", 0.477, 0.3204, 0.0708], ["S", 0.1449, 0.9875, 0.0123], ["S", 0.1424, 0.9864, 0.127], ["Mo", 0.6431, 0.6534, 0.0702], ["S", 0.3114, 0.3207, 0.0129], ["S", 0.3093, 0.3199, 0.1279], ["Mo", 0.8098, 0.9855, 0.0697], ["S", 0.476, 0.6519, 0.0128], ["S", 0.4761, 0.6524, 0.1281], ["Mo", 0.6436, 0.1535, 0.0703], ["S", 0.3091, 0.8193, 0.0129], ["S", 0.3083, 0.8192, 0.1278], ["Mo", 0.8114, 0.4871, 0.0697], ["S", 0.4774, 0.1544, 0.0135], ["S", 0.4775, 0.1535, 0.1279], ["Mo", 0.9766, 0.8194, 0.0692], ["S", 0.6431, 0.4862, 0.0129], ["S", 0.6451, 0.4877, 0.1278], ["Mo", 0.9776, 0.321, 0.0696], ["S", 0.6413, 0.9834, 0.0141], ["S", 0.6425, 0.9851, 0.1265], ["O", 0.4829, 0.7902, 0.4972], ["O", 0.4886, 0.328, 0.3309], ["O", 0.1884, 0.8132, 0.6742], ["O", 0.4757, 0.4259, 0.5873], ["Si", 0.5531, 0.0273, 0.6346], ["O", 0.5684, 0.8856, 0.642], ["O", 0.5218, 0.0341, 0.5773], ["Si", 0.4477, 0.0073, 0.7917], ["O", 0.7488, 0.9765, 0.504], ["O", 0.8493, 0.5334, 0.8955], ["In", 0.1031, 0.6105, 0.4113], ["O", 0.663, 0.5233, 0.4038], ["O", 0.8901, 0.9246, 0.3782], ["Si", 0.0529, 0.5027, 0.2853], ["O", 0.5766, 0.1536, 0.7702], ["Si", 0.8388, 0.2499, 0.6259], ["O", 0.9563, 0.3331, 0.2907], ["O", 0.7365, 0.5294, 0.6241], ["O", 0.0811, 0.8843, 0.2811], ["O", 0.5486, 0.7279, 0.8653], ["Si", 0.304, 0.9504, 0.7032], ["O", 0.6903, 0.166, 0.6543], ["O", 0.3739, 0.323, 0.2467], ["Si", 0.7791, 0.9118, 0.3368], ["O", 0.2195, 0.6919, 0.4722], ["Si", 0.3599, 0.9156, 0.3698], ["Si", 0.38, 0.1981, 0.3642], ["O", 0.2345, 0.04, 0.7251], ["O", 0.3807, 0.964, 0.4951], ["Si", 0.6136, 0.2905, 0.8038], ["Si", 0.809, 0.563, 0.8407], ["Si", 0.8646, 0.5375, 0.5902], ["Si", 0.5418, 0.4526, 0.737], ["In", 0.0489, 0.8983, 0.3561], ["O", 0.5868, 0.8324, 0.2307], ["Si", 0.258, 0.9126, 0.8726], ["O", 0.5761, 0.2286, 0.8603], ["O", 0.0593, 0.9848, 0.8031], ["Si", 0.8047, 0.5379, 0.378], ["O", 0.3319, 0.3366, 0.5048], ["In", 0.2182, 0.1159, 0.2586], ["In", 0.0323, 0.5766, 0.7247], ["O", 0.871, 0.5995, 0.5375], ["O", 0.9457, 0.7079, 0.8217], ["O", 0.6768, 0.5903, 0.8402], ["Si", 0.9859, 0.8633, 0.8445], ["O", 0.2087, 0.4927, 0.8765], ["O", 0.8399, 0.8491, 0.8643], ["O", 0.7714, 0.4238, 0.8069], ["Si", 0.2773, 0.4585, 0.7584], ["O", 0.1921, 0.8435, 0.3836], ["Si", 0.9949, 0.2536, 0.4434], ["O", 0.8312, 0.1398, 0.5852], ["O", 0.8809, 0.6717, 0.3413], ["O", 0.4596, 0.5441, 0.314], ["Si", 0.1239, 0.8105, 0.6188], ["In", 0.8456, 0.6837, 0.2661], ["O", 0.971, 0.8566, 0.7176], ["In", 0.8427, 0.2539, 0.3605], ["In", 0.5443, 0.6162, 0.3916], ["In", 0.7396, 0.5626, 0.4798], ["In", 0.9022, 0.1368, 0.2534], ["O", 0.2201, 0.3527, 0.8047], ["O", 0.015, 0.6455, 0.6165], ["O", 0.2353, 0.7595, 0.8647], ["O", 0.9992, 0.5965, 0.2551], ["O", 0.6627, 0.7079, 0.4713], ["O", 0.9679, 0.2371, 0.5034], ["In", 0.4662, 0.7285, 0.2901], ["O", 0.2482, 0.8826, 0.5794], ["Si", 0.3729, 0.8244, 0.4698], ["O", 0.8179, 0.9071, 0.6405], ["O", 0.0509, 0.1076, 0.2236], ["Si", 0.0755, 0.0024, 0.7434], ["O", 0.9119, 0.7877, 0.1992], ["Si", 0.5781, 0.4957, 0.6333], ["O", 0.2244, 0.1167, 0.3382], ["O", 0.7409, 0.1112, 0.2094], ["In", 0.3621, 0.6893, 0.8383], ["Si", 0.4937, 0.4287, 0.2847], ["Si", 0.8784, 0.0967, 0.5343], ["O", 0.0446, 0.8987, 0.619], ["O", 0.0363, 0.1239, 0.7313], ["O", 0.8032, 0.8543, 0.2846], ["O", 0.6461, 0.5142, 0.2599], ["O", 0.6931, 0.8051, 0.7816], ["O", 0.3202, 0.0113, 0.8218], ["O", 0.3903, 0.0034, 0.9114], ["O", 0.1102, 0.9066, 0.8858], ["O", 0.5034, 0.3935, 0.6805], ["O", 0.8536, 0.1379, 0.4167], ["O", 0.3771, 0.8559, 0.3163], ["O", 0.6803, 0.1137, 0.9152], ["Si", 0.6528, 0.8096, 0.6213], ["Si", 0.9788, 0.9975, 0.6135], ["O", 0.5065, 0.3365, 0.7808], ["O", 0.8598, 0.3885, 0.5992], ["O", 0.6144, 0.8052, 0.3549], ["O", 0.9644, 0.0222, 0.556], ["O", 0.3697, 0.2495, 0.419], ["O", 0.6392, 0.7684, 0.5648], ["Si", 0.3796, 0.0137, 0.5505], ["O", 0.264, 0.5958, 0.7718], ["O", 0.5222, 0.9682, 0.8367], ["In", 0.2012, 0.7954, 0.2655], ["O", 0.4452, 0.5206, 0.7498], ["O", 0.3768, 0.1586, 0.5552], ["Si", 0.4477, 0.3243, 0.5377], ["O", 0.1841, 0.5144, 0.2489], ["O", 0.2844, 0.6624, 0.2405], ["O", 0.1233, 0.5869, 0.3355], ["O", 0.9539, 0.2793, 0.6694], ["Si", 0.069, 0.2354, 0.6866], ["O", 0.0167, 0.3959, 0.4179], ["O", 0.3704, 0.8986, 0.7475], ["O", 0.4276, 0.8658, 0.4128], ["O", 0.6043, 0.6597, 0.6517], ["O", 0.0797, 0.1486, 0.6396], ["Si", 0.6842, 0.7452, 0.8366], ["O", 0.3167, 0.9998, 0.2294], ["O", 0.7066, 0.5616, 0.7361], ["O", 0.4305, 0.0339, 0.6656], ["O", 0.9045, 0.5869, 0.4279], ["In", 0.2934, 0.2582, 0.8606], ["O", 0.593, 0.3757, 0.5105], ["O", 0.7914, 0.0633, 0.3203], ["O", 0.7802, 0.3957, 0.3534], ["Si", 0.3014, 0.3345, 0.4456], ["O", 0.1994, 0.3831, 0.706], ["O", 0.3613, 0.4909, 0.425], ["Si", 0.5432, 0.0774, 0.8839], ["O", 0.1339, 0.2396, 0.4361], ["Si", 0.6354, 0.8102, 0.5063], ["In", 0.762, 0.7607, 0.7187], ["O", 0.4351, 0.0851, 0.368], ["H", 0.6753, 0.8376, 0.2403], ["H", 0.9479, 0.8846, 0.2098], ["H", 0.6683, 0.0152, 0.2187], ["H", 0.4178, 0.0478, 0.2305], ["H", 0.1285, 0.5043, 0.8827], ["H", 0.7854, 0.4455, 0.9109], ["H", 0.1882, 0.4256, 0.8471], ["H", 0.6802, 0.0442, 0.937]]}, "structure_after_r2scan": {"lattice_angstrom": [[11.0, 0.0, 0.0], [-5.5, 9.526, 0.0], [0.0, 0.0, 27.105]], "sites_fractional": [["Mo", 0.1984, 0.6522, 0.0722], ["S", 0.8637, 0.3193, 0.0141], ["S", 0.8651, 0.3188, 0.1296], ["Mo", 0.365, 0.9861, 0.0724], ["S", 0.0323, 0.6512, 0.0141], ["S", 0.0328, 0.6526, 0.1301], ["Mo", 0.198, 0.1527, 0.0711], ["S", 0.8647, 0.8167, 0.0151], ["S", 0.8662, 0.8185, 0.1262], ["Mo", 0.3647, 0.4853, 0.0717], ["S", 0.0322, 0.1537, 0.0131], ["S", 0.0318, 0.1559, 0.128], ["Mo", 0.5315, 0.8168, 0.072], ["S", 0.1993, 0.4873, 0.014], ["S", 0.1982, 0.4854, 0.1294], ["Mo", 0.5314, 0.3181, 0.0725], ["S", 0.1997, 0.986, 0.0139], ["S", 0.1973, 0.9869, 0.1294], ["Mo", 0.6947, 0.6484, 0.0723], ["S", 0.3662, 0.3191, 0.0141], ["S", 0.3634, 0.3179, 0.1295], ["Mo", 0.8656, 0.9874, 0.0711], ["S", 0.5307, 0.651, 0.014], ["S", 0.5294, 0.65, 0.1302], ["Mo", 0.6981, 0.1514, 0.072], ["S", 0.3649, 0.8191, 0.0147], ["S", 0.366, 0.819, 0.13], ["Mo", 0.8651, 0.486, 0.0722], ["S", 0.531, 0.1523, 0.0154], ["S", 0.5324, 0.1513, 0.1302], ["Mo", 0.0349, 0.8184, 0.0716], ["S", 0.6972, 0.4836, 0.0144], ["S", 0.6977, 0.4841, 0.1305], ["Mo", 0.032, 0.3207, 0.0709], ["S", 0.697, 0.9833, 0.0144], ["S", 0.6988, 0.9834, 0.1286], ["O", 0.4672, 0.7843, 0.4982], ["O", 0.472, 0.3174, 0.3285], ["O", 0.1767, 0.8159, 0.6756], ["O", 0.4607, 0.4187, 0.5881], ["Si", 0.5424, 0.0266, 0.6333], ["O", 0.5591, 0.8859, 0.6408], ["O", 0.5094, 0.0311, 0.5759], ["Si", 0.4367, 0.0214, 0.7925], ["O", 0.7337, 0.9744, 0.5023], ["O", 0.8427, 0.5606, 0.8987], ["In", 0.0891, 0.602, 0.4085], ["O", 0.6489, 0.5148, 0.4045], ["O", 0.8788, 0.9136, 0.3763], ["Si", 0.0335, 0.4942, 0.2823], ["O", 0.5664, 0.1683, 0.7721], ["Si", 0.8273, 0.2514, 0.6237], ["O", 0.9436, 0.3246, 0.2897], ["O", 0.7213, 0.5249, 0.6253], ["O", 0.0572, 0.8633, 0.2767], ["O", 0.5341, 0.7432, 0.8639], ["Si", 0.2942, 0.9563, 0.7029], ["O", 0.6792, 0.1666, 0.6524], ["O", 0.3458, 0.3154, 0.2477], ["Si", 0.7671, 0.8979, 0.3348], ["O", 0.2053, 0.6832, 0.4695], ["Si", 0.3511, 0.9093, 0.3695], ["Si", 0.3663, 0.189, 0.3631], ["O", 0.2245, 0.0468, 0.7238], ["O", 0.3613, 0.9551, 0.4946], ["Si", 0.6011, 0.3014, 0.8078], ["Si", 0.7952, 0.5774, 0.8435], ["Si", 0.8507, 0.5387, 0.5911], ["Si", 0.5298, 0.4594, 0.7386], ["In", 0.0338, 0.883, 0.3536], ["O", 0.577, 0.8382, 0.2302], ["Si", 0.2427, 0.922, 0.8714], ["O", 0.5629, 0.2347, 0.8635], ["O", 0.0491, 0.9958, 0.8019], ["Si", 0.7895, 0.5249, 0.3794], ["O", 0.3231, 0.3335, 0.5036], ["In", 0.2062, 0.105, 0.2585], ["In", 0.0295, 0.5918, 0.7305], ["O", 0.8573, 0.6055, 0.539], ["O", 0.9296, 0.7196, 0.8215], ["O", 0.6623, 0.6032, 0.8425], ["Si", 0.9723, 0.8757, 0.8438], ["O", 0.1982, 0.5047, 0.8728], ["O", 0.8272, 0.8645, 0.8632], ["O", 0.7576, 0.4354, 0.8117], ["Si", 0.2639, 0.4651, 0.7552], ["O", 0.181, 0.8346, 0.381], ["Si", 0.9837, 0.247, 0.4415], ["O", 0.8193, 0.14, 0.5833], ["O", 0.8676, 0.6588, 0.3425], ["O", 0.4471, 0.5382, 0.3136], ["Si", 0.1118, 0.8103, 0.6198], ["In", 0.8299, 0.6657, 0.267], ["O", 0.9607, 0.8598, 0.7176], ["In", 0.8305, 0.2429, 0.359], ["In", 0.5341, 0.6131, 0.3925], ["In", 0.7263, 0.5583, 0.4807], ["In", 0.8668, 0.1305, 0.2495], ["O", 0.2019, 0.3596, 0.8015], ["O", 0.9994, 0.646, 0.6186], ["O", 0.2195, 0.7703, 0.859], ["O", 0.9722, 0.5823, 0.2525], ["O", 0.6482, 0.7045, 0.4699], ["O", 0.9548, 0.2352, 0.5012], ["In", 0.4573, 0.723, 0.2883], ["O", 0.2365, 0.8766, 0.5801], ["Si", 0.3578, 0.8173, 0.4697], ["O", 0.8074, 0.9057, 0.6392], ["O", 0.0107, 0.0669, 0.2301], ["Si", 0.0647, 0.0081, 0.742], ["O", 0.8696, 0.8232, 0.1824], ["Si", 0.5632, 0.4931, 0.6341], ["O", 0.2097, 0.1008, 0.337], ["O", 0.6987, 0.1269, 0.2198], ["In", 0.3488, 0.7008, 0.8343], ["Si", 0.4751, 0.4207, 0.2836], ["Si", 0.8645, 0.0949, 0.5324], ["O", 0.0382, 0.9039, 0.618], ["O", 0.0249, 0.1284, 0.7286], ["O", 0.7832, 0.8281, 0.2839], ["O", 0.6268, 0.504, 0.257], ["O", 0.6795, 0.8125, 0.7805], ["O", 0.3093, 0.0274, 0.822], ["O", 0.3715, 0.0057, 0.9117], ["O", 0.096, 0.9171, 0.8852], ["O", 0.4905, 0.3957, 0.6826], ["O", 0.8425, 0.1292, 0.4153], ["O", 0.3706, 0.8495, 0.3166], ["O", 0.6586, 0.1101, 0.9188], ["Si", 0.6416, 0.8079, 0.6201], ["Si", 0.9675, 0.9983, 0.6118], ["O", 0.4934, 0.3476, 0.7846], ["O", 0.8468, 0.389, 0.5966], ["O", 0.6029, 0.7986, 0.3541], ["O", 0.9495, 0.019, 0.5541], ["O", 0.3565, 0.2429, 0.4173], ["O", 0.6307, 0.7676, 0.5636], ["Si", 0.365, 0.0079, 0.5501], ["O", 0.2495, 0.6036, 0.7672], ["O", 0.5085, 0.9782, 0.8372], ["In", 0.1918, 0.7862, 0.2681], ["O", 0.4333, 0.5287, 0.7501], ["O", 0.3619, 0.1528, 0.5546], ["Si", 0.4356, 0.3195, 0.5381], ["O", 0.1653, 0.5071, 0.2468], ["O", 0.2691, 0.656, 0.2396], ["O", 0.1075, 0.5862, 0.3313], ["O", 0.9438, 0.2828, 0.6667], ["Si", 0.059, 0.2395, 0.6837], ["O", 0.0072, 0.3878, 0.4134], ["O", 0.3611, 0.91, 0.7487], ["O", 0.4177, 0.8616, 0.4132], ["O", 0.5905, 0.658, 0.6502], ["O", 0.0679, 0.1509, 0.6369], ["Si", 0.6706, 0.758, 0.8365], ["O", 0.3094, 0.9955, 0.2347], ["O", 0.6946, 0.5673, 0.7377], ["O", 0.4197, 0.0334, 0.6644], ["O", 0.8906, 0.5747, 0.4288], ["In", 0.2771, 0.263, 0.8555], ["O", 0.5826, 0.3718, 0.5118], ["O", 0.7834, 0.0508, 0.3184], ["O", 0.7637, 0.3827, 0.3542], ["Si", 0.2897, 0.3287, 0.4447], ["O", 0.1911, 0.3872, 0.7025], ["O", 0.3476, 0.4844, 0.4234], ["Si", 0.5268, 0.0813, 0.886], ["O", 0.1223, 0.2324, 0.4356], ["Si", 0.6218, 0.8075, 0.5055], ["In", 0.7514, 0.7655, 0.7188], ["O", 0.4241, 0.0785, 0.3676], ["H", 0.6593, 0.8275, 0.2341], ["H", 0.9582, 0.9698, 0.2161], ["H", 0.6337, 0.0247, 0.2213], ["H", 0.4105, 0.0448, 0.2362], ["H", 0.1177, 0.5142, 0.8813], ["H", 0.7773, 0.4871, 0.9202], ["H", 0.1739, 0.4347, 0.8442], ["H", 0.6625, 0.0366, 0.9371]]}, "definitions": "The barrier for holes is the channel's valence edge less the insulator's, and that for electrons is the insulator's conduction edge less the channel's. By our own rule, the glass's valence edge passes over one filled level for every 20 anions, which in oxides usually puts it 0.2 to 0.7 eV under the highest, and with nitrogen can put it further. Its conduction edge passes over up to as many empty levels that are spread over fewer than ten atoms.", "run_times": ["r²SCAN and HSE06 on the channel in our DFT code, 2 runs (3 to 12 atoms): 8 to 30 s each on 16 vCPUs (AMD EPYC, Intel Xeon).", "melt, quench and vibrations of the glass with PET-MAD, 6 runs (114 atoms): 982 to 2,433 s each on 4 vCPUs (AMD EPYC, Intel Xeon).", "r²SCAN relaxation of the glass in our DFT code, 6 runs (114 atoms): 169 to 871 s each on 16 vCPUs (AMD EPYC).", "levels of the glass in our DFT code, once with HSE06 and twice with dielectric-dependent PBE0, 6 runs (114 atoms): 224 to 429 s each on 16 vCPUs (AMD EPYC, Intel Xeon).", "melt and quench of the film with PET-MAD, 16 runs (143 atoms): 878 to 2,647 s each on 4 vCPUs (AMD EPYC, Intel Xeon).", "relaxation of the sheet on the film with PET-MAD and D3, 16 runs (179 atoms): 324 to 629 s each on 4 vCPUs (AMD EPYC).", "r²SCAN+rVV10 relaxation of the stack in our DFT code, 16 runs (179 atoms): 56 to 141 s each on 16 vCPUs (AMD EPYC, Intel Xeon)."]}